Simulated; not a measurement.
{"formula": "YPSe3S", "space_group": "P-1", "property": "surface energy and band edges", "of": {"face": "(0 1 1)", "termination": "Se, with S at 0.58 Å beneath it as cut"}, "method": {"name": "r²SCAN+rVV10 on a slab, with HSE06 for the band edges that are marked so", "program": "dft", "known_error": "In our tests on ten faces, ionisation energies were on average 0.4 eV off in HSE06 and 0.8 in r²SCAN, and up to 1.1 and 1.7 too low (MgO), and seven faces' affinities 0.3 and 0.4 eV off on average, and up to 0.9 and 1.2; the surface energy is untested."}, "notes": ["The band edges are the crystal's own, and leave out the face's states in the gap.", "Layers, chains or molecules can stay where the learned potential left them, with forces under the limit, so the outer atoms' moves are unsure.", "The cut breaks 3.2 Y–S (2.81 Å) and 3.2 Y–Se (3.08 Å) bonds per nm², for the two new faces together.", "The slab is bare and stoichiometric. A learned potential (PET-OMat) chose its cut and starting positions, from which r²SCAN+rVV10 relaxed it, with its middle held. A reconstruction may have been missed.", "The remaining notes are on the crystal's structure and ground state.", "The gap in r²SCAN+rVV10 is typically 20 to 30% too narrow, by our tests."], "caution": "Some of these results are doubtful; see the notes after them.", "structure": {"cell": {"a": 6.57, "b": 6.746, "c": 7.033, "alpha": 87.66, "beta": 87.79, "gamma": 84.62}, "sites": [["Y", "2i", 0.2059, 0.2075, 0.0619], ["P", "2i", 0.2987, 0.7579, 0.7956], ["Se", "2i", 0.104, 0.5129, 0.7518], ["Se", "2i", 0.3791, 0.7676, 0.1005], ["Se", "2i", 0.4315, 0.2573, 0.3902], ["S", "2i", 0.0945, 0.0055, 0.7461]], "relaxed_in": "r²SCAN+rVV10", "starting_structure": "a calculated one from the Open Quantum Materials Database", "slab": {"atoms": 60, "thickness_A": 24.7, "surface_cell": {"a": 6.57, "b": 9.54, "gamma": 87.8}}}, "values": {"surface_energy_J_per_m2": 0.3, "ionisation_energy_eV": 6.06, "electron_affinity_eV": 4.45, "ionisation_energy_hse06_eV": 6.37, "electron_affinity_hse06_eV": 4.2, "gap_at_face_eV": 1.44, "filled_surface_states_above_valence_top_eV": 0.17, "tensile_surface_stress_averaged_over_directions_N_per_m": -0.7, "outer_atoms_move_out_from_slab_middle_A": {"Se": -0.51}}, "ground_state": {"method": "r²SCAN+rVV10", "program": "dft", "energy_above_hull_meV_per_atom": 1, "magnetic_order": "none"}, "notes_on_the_results": {"notes": ["Relaxing moves Y atoms by up to 1.3 Å, so the values are of a face that has rearranged, and may no longer end as it was cut.", "Another cut of this face gives 0.27 J/m²."]}, "run_times": {"this_property": ["The learned potential PET-OMat, first guess at the structure, which DFT may not use (12 atoms): 14 s on 4 vCPUs (AMD EPYC).", "The learned potential PET-OMat, screening and relaxations of candidate slabs, 3 runs (at most 128 atoms): from 56 s (1 face) to 5.4 min (15 faces) on 16 vCPUs (AMD EPYC), summing to 7.4 min.", "r²SCAN+rVV10 relaxation in a fixed cell, 10 runs (cell with vacuum): from 22 s (24 atoms, 9 k-points, 5 steps) to 47 s (60 atoms, 6 k-points, 5 steps) on 16 vCPUs, summing to 5.1 min.", "r²SCAN+rVV10 single point, 13 runs: from 7 s (12 atoms, 60 k-points) to 46 s (60 atoms, 12 k-points, cell with vacuum) on 16 vCPUs, summing to 4.4 min.", "r²SCAN+rVV10 single point, 5 runs: from 14 s (12 atoms, 48 k-points) to 22 s (24 atoms, 4 k-points, cell with vacuum) on 4 vCPUs (AMD EPYC), summing to 95 s.", "r²SCAN+rVV10 single point with band energies, 5 runs (12 k-points, cell with vacuum): from 33 s (36 atoms, bands at 20 k-points) to 80 s (60 atoms, bands at 17 k-points) on 16 vCPUs (AMD EPYC), summing to 4.6 min.", "r²SCAN+rVV10 single point with band energies, 2 runs (12 atoms, bands at 1 k-point): 9 s (24 k-points) and 13 s (36 k-points) on 4 vCPUs (AMD EPYC).", "HSE06 single point with band energies (12 atoms, 36 k-points, bands at 5 k-points): 31 s on 16 vCPUs (AMD EPYC).", "HSE06 single point, 5 runs (4 k-points, cell with vacuum): from 21 s (24 atoms) to 69 s (36 atoms) on 16 vCPUs (AMD EPYC), summing to 3.2 min.", "Together these used 6.9 vCPU-hours.", "These runs were for 5 cuts of its faces together."]}}